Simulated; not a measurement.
{"formula": "SrCa3Ti4O12", "space_group": "Pm", "property": "relaxed structure and formation energy", "method": {"name": "r²SCAN", "program": "dft", "known_error": "On oxides and halides in our tests, it missed measured formation enthalpies by 0.07 eV per atom and volumes by 1% on average. Its competing phases and elements may have used any of our builds. Put on one zero, their energies agreed within 0.13 meV per atom in nine of ten, but about one magnetic run in fifty ended in another state."}, "notes": ["A learned potential took the relaxation's first steps, and DFT finished it. No distortion of lower symmetry was looked for, except any that an order of spins or orbitals brings, so the crystal may be unstable against one.", "The hull is built from a list of measured and predicted phases of these elements, in the same method. Most of those were relaxed by a learned potential and then loosely by DFT, which in a few left the potential's cell as it was.", "In our tests the cohesive energies of 22 transition metals missed by 0.4 eV per atom on average, and a compound carries its elements' errors in proportion.", "A label such as Ca1 counts that element's sites, in the structure's order.", "The formation energy is relative to fcc Sr (ferromagnetic in r²SCAN, unlike the real metal; the moments lower that metal by about 8 meV per Sr atom), fcc Ca, ω-Ti (lower in r²SCAN than its usual form) and O₂ molecules.", "Our list of phases has no other structure of this formula, so none was compared.", "The relaxed crystal is itself among the listed phases, one from the Materials Project.", "The gap in r²SCAN is typically 20 to 30% too narrow, by our tests."], "caution": "Some of these results are doubtful; see the notes after them.", "values": {"formation_energy_eV_per_atom": -3.438, "energy_above_hull_meV_per_atom": 11, "cohesive_energy_eV_per_atom": 6.48, "band_gap_eV": 2.73, "density_g_per_cm3": 4.32, "volume_Å3_per_atom": 11.37, "magnetic_order": "none", "dimensions_of_bonding": 3, "is_polar": true, "nearest_neighbours_Å": {"Ti–O": 1.9, "Ca–O": 2.34, "Sr–O": 2.45}, "neighbours": {"Sr": "10 O at 2.45 to 2.99 Å [2 more O at 3.17 Å]", "Ca1": "10 O at 2.37 to 3.06 Å [2 more O at 3.25 Å]", "Ca2": "12 O (8 at 2.34 to 2.67 and 4 at 3.08 to 3.10 Å) [distorted CaO₁₂ cuboctahedron]", "Ca3": "10 O (8 at 2.40 to 2.63 and 2 at 3.04 to 3.07 Å) [2 more O at 3.29 Å]", "Ti1 and Ti2": "6 O at 1.90 to 2.02 Å [TiO₆ octahedron, angles 86 to 94°]", "O1": "2 Ti at 1.97 Å (160° apart), 2 Ca at 2.44 and 3.06 Å and 2 Sr at 2.45 and 2.99 Å", "O2": "2 Ti at 1.98 Å (160° apart), 1 Ca at 2.40 Å and 2 Sr at 2.65 and 2.86 Å", "O3 and O4": "2 Ti at 1.94 Å (155 to 158° apart) and 4 Ca (2 at 2.34 to 2.49 and 2 at 3.04 to 3.10 Å)", "O5 and O8": "2 Ti at 1.90 to 2.02 Å (156 to 163° apart), 1 Sr at 2.48 to 2.70 Å and 2 Ca at 2.41 to 2.65 Å", "O6": "2 Ti at 1.94 and 1.98 Å (152° apart), 2 Ca at 2.37 and 2.67 Å and 1 Sr at 2.70 Å", "O7": "2 Ti at 1.94 and 2.00 Å (159° apart) and 3 Ca (1 at 2.42, 1 at 2.54 and 1 at 2.75 Å)"}, "shortest_distances_of_other_pairs_Å": {"Ca–Ti": 3.16, "Sr–Ti": 3.24, "Sr–Ca": 3.74, "Ca–Ca": 3.77, "Ti–Ti": 3.79}, "lowest_mixture_of_other_formulas": [{"formula": "CaTiO3", "space_group": "Pnma", "share_of_atoms": 0.75, "formation_energy_eV_per_atom": -3.447, "structure_is_from": "the Materials Project"}, {"formula": "SrTiO3", "space_group": "I4/mcm", "share_of_atoms": 0.25, "formation_energy_eV_per_atom": -3.454, "structure_is_from": "the Materials Project"}], "energy_above_that_mixture_meV_per_atom": 11}, "structure": {"cell": {"a": 5.421, "b": 7.679, "c": 5.462, "beta": 89.87}, "sites": [["Sr", "1a", -0.0031, 0, -0.0026], ["Ca", "1a", 0.4854, 0, 0.5129], ["Ca", "1b", 0.497, 0.5, 0.4457], ["Ca", "1b", 0.9851, 0.5, 0.9358], ["Ti", "2c", 0.4865, 0.252, 0.9775], ["Ti", "2c", 0.9892, 0.2535, 0.4719], ["O", "1a", 0.5466, 0, 0.9554], ["O", "1a", 0.926, 0, 0.4778], ["O", "1b", 0.0665, 0.5, 0.4864], ["O", "1b", 0.4225, 0.5, 0.0045], ["O", "2c", 0.2179, 0.2267, 0.7586], ["O", "2c", 0.2865, 0.2126, 0.267], ["O", "2c", 0.7154, 0.291, 0.6954], ["O", "2c", 0.7848, 0.2871, 0.1919]], "relaxed_in": "r²SCAN", "before_relaxation": {"source": "a calculated one from the Materials Project", "space_group": "Pm", "cell": {"a": 5.469, "b": 7.762, "c": 5.509, "beta": 90.13}, "sites": [["Sr", "1a", 0, 0, 0], ["Ca", "1a", 0.4904, 0, 0.5113], ["Ca", "1b", 0.4969, 0.5, 0.4474], ["Ca", "1b", 0.9897, 0.5, 0.941], ["Ti", "2c", 0.4931, 0.2522, 0.9796], ["Ti", "2c", 0.9933, 0.2525, 0.476], ["O", "1a", 0.5461, 0, 0.9577], ["O", "1a", 0.926, 0, 0.4742], ["O", "1b", 0.0643, 0.5, 0.4864], ["O", "1b", 0.4226, 0.5, 0.0005], ["O", "2c", 0.2154, 0.2263, 0.7585], ["O", "2c", 0.2869, 0.2143, 0.2672], ["O", "2c", 0.7126, 0.289, 0.6926], ["O", "2c", 0.7846, 0.2876, 0.1891]]}}, "notes_on_the_results": {"notes": ["Through its 10 O, Sr shares faces with 2 Ca and 4 Ti, edges with 4 Ca and 4 Ti, and corners with 4 Sr and 6 Ca. Through its 10 O, Ca1 shares faces with 2 Sr, 2 Ca and 4 Ti, edges with 2 Sr and 4 Ti, and corners with 8 Ca. Through its 12 O, Ca2 shares faces with 5 Ca and 8 Ti, an edge with 1 Ca, and corners with 6 Sr and 4 Ca. Through its 10 O, Ca3 shares faces with 3 Ca and 4 Ti, edges with 2 Sr, 1 Ca and 4 Ti, and corners with 8 Ca. Through its 6 O, each Ti shares faces with 1 Sr and 4 Ca, edges with 1 Sr and 2 Ca, and corners with 6 Ti (Ti–O–Ti 152 to 163°).", "No moments survive from a start with parallel spins.", "Whether the band gap is direct is left open, since the calculated cell is nearly 2 copies of a smaller one, whose bands it folds together."]}, "run_times": {"relaxation_and_ground_state": ["The learned potential PET-MAD, first guess at the structure, which DFT may not use (20 atoms): 20 s on 4 vCPUs (AMD EPYC).", "r²SCAN single point, 2 runs (20 atoms): 31 s (36 k-points, spin-polarised) and 54 s (180 k-points) on 4 vCPUs (Intel Xeon).", "r²SCAN relaxation (20 atoms, 36 k-points, 5 steps): 31 s on 4 vCPUs (Intel Xeon 6975P-C).", "r²SCAN single point with band energies, 2 runs (20 atoms, 36 k-points): 25 s (bands at 53 k-points) and 38 s (bands at 100 k-points) on 4 vCPUs (AMD EPYC 9R45).", "Together these used 13 vCPU-minutes."]}}